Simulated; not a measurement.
{"formula": "NbON", "space_group": "P2_1/m", "property": "orbital make-up of the electronic states", "method": {"name": "r²SCAN, with Löwdin's projections of the states", "program": "our DFT code", "known_error": "In our tests on 61 crystals, our DFT code and VASP agreed within 0.05 eV on a centre and 1 point on a share nine times in ten, but another choice of orbitals often changes a share by 10 to 60% of itself, and typically moves a centre by 0.1 eV, or by 0.3 for an early metal's d and 0.7 for a metal's p."}, "notes": ["Our DFT code projects the states on free atoms' orbitals, made orthogonal by Löwdin's method, and our own script averages over energy, so counts and shares are approximate.", "A shell's centre is the mean energy of the middle 80% of its filled states, over all its element's atoms, and its marks are the means around their 10% and 90% points. Its count includes its share of the bonds, so a formally empty shell has one too.", "What a shell has below the lowest energy that is counted, as in the 2s bands of N, O and F, is left out, so its count can be short.", "Energies are from the valence-band top, and states are counted down to −12 eV. A shell may have gaps between its marks, so its centre is a mean and needn't be a level. Weight in a distant band can pull a mark far out, and the centre too.", "The shares of the highest filled and the lowest empty state are means over any states that are degenerate with them. Those within 0.3 eV can differ, since a flatter band nearby can outweigh that state.", "The rest of the states lies in shells that aren't named, such as most elements' outer s, or in no orbital, as between the atoms. Most metals' empty p shells aren't projected on, so their neighbours' counts and shares take in part of that weight.", "The remaining notes are on the crystal's structure and ground state.", "The gap in r²SCAN is typically 20 to 30% too narrow, by our tests."], "values": {"filled_shells": {"Nb 4d": {"electrons_per_atom": 2.6, "centre_eV": -3.97, "lower_mark_eV": -5.8, "upper_mark_eV": -1.2}, "O 2p": {"electrons_per_atom": 4.8, "centre_eV": -3.44, "lower_mark_eV": -5.7, "upper_mark_eV": -1.2}, "N 2p": {"electrons_per_atom": 4.1, "centre_eV": -2.48, "lower_mark_eV": -5.2, "upper_mark_eV": -0.5}}, "shares_within_0.3_eV_of_the_valence_band_top_percent": {"N 2p": 69, "O 2p": 15, "Nb 4d": 13, "the rest": 4}, "shares_within_0.3_eV_of_the_conduction_band_bottom_percent": {"Nb 4d": 94, "N 2p": 3, "O 2p": 2, "the rest": 1}, "shares_of_the_highest_filled_state_percent": {"N 2p": 69, "Nb 4d": 18, "O 2p": 7, "the rest": 5}, "shares_of_the_lowest_empty_state_percent": {"Nb 4d": 98, "N 2p": 1, "O 2p": 1, "the rest": 1}}, "structure": {"cell": {"a": 3.859, "b": 3.32, "c": 5.284, "beta": 106.74}, "sites": [["Nb", "2e", 0.1448, 0.25, 0.2865], ["O", "2e", 0.7674, 0.25, 0.9294], ["N", "2e", 0.7319, 0.25, 0.4422]], "relaxed_in": "r²SCAN", "starting_structure": "a calculated one from the Alexandria database"}, "ground_state": {"method": "r²SCAN", "program": "our DFT code", "energy_above_hull_meV_per_atom": 68, "magnetic_order": "none"}, "notes_on_the_results": {"notes": ["The remaining notes are on the crystal's structure and ground state.", "The crystal lies 68 meV per atom above another structure of this formula, a measured one (COD 1525453) in space group P2_1/c."]}, "run_times": {"this_property": ["Our DFT code, r²SCAN single point with density of states (6 atoms, 280 k-points, 2,805-point k-mesh for the density of states): 5 s on 16 vCPUs (AMD EPYC)."]}}